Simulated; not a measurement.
{"film": "TiSi2", "face": "C54-TiSi₂(131)", "precursor": "Ti(CH3CH(CH3)O)4", "co_reactants": ["SiHCl3", "H2"], "about": "A calculated cycle of thermal atomic layer deposition (ALD), in growth on one face of the film itself, so it says nothing of nucleation on another material. Its values are calculated, and use a measurement only where they say so. The precursor and the process may never have been tried, and volatility wasn't calculated. * marks an adsorbed species, (g) a gas and (s) a solid. Formulas show which atoms are joined, and no multiple bonds.", "caveat": "In rev-vdW-DF2's tests of this slab with Cl, CO and an adatom, a finer k-mesh than the energies' moved an energy of adsorption by up to 0.01 eV (0.8%), a wider cell (where the site was the same) by 0.008 eV (0.5%), and more held layers by 0.01 eV (0.7%), where the percentages are of those energies' mean size. By rev-vdW-DF2's static energies this ending would take up more Si even at the film's Si-poor limit, so a lone fragment here binds to a face that would probably be partly covered. The film is taken to be this form of the crystal, though it may grow in another, or be amorphous.", "series": ["Thermal ALD on C54-TiSi₂(131) with SiHCl3 and then H2, in which the metal's precursor changes", "Thermal ALD on C54-TiSi₂(131) from Ti(CH3CH(CH3)O)4, in which the co-reactant changes", "Thermal ALD from Ti(CH3CH(CH3)O)4 and SiHCl3 and then H2, in which the film or its face changes"], "conditions": "Ti(CH3CH(CH3)O)4 at 10 Pa for 2 s, then SiHCl3 at 100 Pa for 10 s, then H2 at 100 Pa for 10 s, each followed by 5 s in vacuum.", "method": {"slab": "The slab was cut from the crystal at rev-vdW-DF2's lattice (a = 4.805, b = 8.267, c = 8.541 Å), and is 7.5 Å thick, with its lowest 50% of atoms held and Si and Ti outermost. In rev-vdW-DF2 its surface energy is 10% above that of the lowest face that was tried, (111), at chemical potentials midway between those of the film's equilibria with its two neighbouring solids.", "dft": "Plane-wave PAW DFT in our DFT code. Each adsorbed fragment and each step was calculated alone on a slab about 11 to 14 Å wide. Learned potentials proposed poses and paths, and rev-vdW-DF2 gave the structures and the adsorbates' harmonic vibrations. r²SCAN+rVV10, optB88-vdW and RPBE are single points on those. optB88-vdW is close kin to rev-vdW-DF2, so their agreement shows little. RPBE has no dispersion, and can leave a molecule unbound on those structures, which acts as a false barrier to its landing, so its kinetics means little for bulky precursors.", "network": "The steps were listed by rule: the loss of each ligand, the scissions of small fragments, chosen transfers of H and of ligands, and the ways to volatile products. A step outside that list may be faster. A metal complex or silane that any of our cycles doses is taken only in the pose in which it lands, even where a step makes it on the face. Some have a form that is lower by 0.2 to about 2 eV, so such a step can be far too slow. A larger ligand breaks down only by the one or two routes that a rough search with the learned potential PET-MAD found easiest, and takes H in one order. That choice matters: for one Ru precursor, adding other cycles' carbon fragments cut the growth 7 to 600 times, and the precursor's own deposition thousands of times.", "rates": "Harmonic transition-state theory, on the adsorbates' own modes less a saddle's lowest, with those under 50 cm⁻¹ raised to that, and ideal gases with their full entropy. There's no tunnelling, and equivalent paths count once. Diffusion and a molecule's landing in its adsorbed state are assumed to have no barrier. An atom joins or leaves a solid, with no barrier, as a bare adatom. On a flat face a lone one usually lies well above the solid, so the last ligand may leave more easily at a real step or island. A metal atom can also do so with one of the face's O, as at a kink, and in a further run with one halogen. Either can give etching, which may or may not be real. Where DFT's layers of a compound film's own elements, or of Al or Zn, gather into islands, atoms also pass straight between those and the solids, which can speed etching as well as growth, though a step's values are a lone adatom's. Other atoms first have to leave theirs.", "simulation": "Our own mean-field rate equations, with 15 sites a nm² and nothing fitted to measurements, ran from the clean face for up to 100 cycles. Residues can go on building up for thousands, so even a growth that isn't marked as still changing may later fall, or stop. By-products never return, one with a metal, Si or B but no C or H leaves no faster than its vapour pressure in that functional allows (where it isn't also a reactant, and the calculated solids and 100 Pa of O2 can make it up; RPBE's is often many powers of ten above the others', and can give false etching), and the face keeps its structure. In a cycle, residues stay on top and block the face, and a solid that their chemical potentials favour is only noted. The precursor was also run by itself, on the steps that all its cycles on this face share, and once more with its metal's carbides, nitrides, oxides and phosphides free to grow and one atomic layer of the film within reach. Any carbon of its own can also become graphite, with no barrier, in a third such run, and in no other. In those three its own O, and its N except on a nitride, are crowded as its other fragments are. No other solid has a surface of its own, so the model can miss the growth of an oxide that ends a real window. The cycles ended sooner only where they repeated exactly, or were very slow to integrate. Any others are marked as still changing if their deposit varied by over 5% plus 0.005 atoms a nm² in the last 30, unless they swing. A swing's mean can depend on the time steps. The metal and each calculated compound of the film's two elements can grow, with no barrier to nucleation or to mixing, though a bare metal atom reaches a compound only through its pure solid, and one atomic layer of the earlier film can react in each cycle, or in the whole of a reactant's run by itself. Many windows rest on that depth. Si or B that nothing takes up stays adsorbed, so its dose limits itself by assumption. Bare foreign adatoms that are under 1e-20 a site name no solid, unless the face also holds islands of them, or bare carbon chains.", "crowding": "A fragment's binding weakens as in DFT's layers of it, or of one with the same two or more atoms other than H, and steeply beyond the densest, which a small cell can make too sharp for a large ligand. Any other, and NH3, is raised by the layer's spreading pressure times its van der Waals footprint, and if it's volatile by at most its binding. Any attraction in DFT's layers is left out, unless single atoms gather into islands. A gas with a calculated vapour pressure counts as volatile above 1e-4 Pa, a sharp switch that can itself start or stop the growth. Only this cycle's own layers lend their curves, so another cycle on this face may crowd the same fragment differently. A molecule that may lie on top of the layer takes almost no room, so one that evaporates slowly can pile up past a layer. A metal complex's saddle is raised as its reactants are, and any other by the mean of its two sides. There are no hydrogen bonds between unlike species, so NH3 and H2O are hindered too much. In 5678 of our rev-vdW-DF2 calculations of a fragment or a saddle in a layer of another, made after this rule was chosen, the mean rise was 0.52 eV, and 0.80 eV by this rule, whose mean error was 0.50 eV (77% of the rises' mean size). 40% of those layers were of O, CO, Cl or F, and 75% on pure metals. A full layer can jam, since a step's products need their whole size in it, which can give a false lack of growth. Growth can be very sensitive to those sizes: making one residue 7% smaller cut one cycle's a hundredfold, and giving fragments that differ only in H their own sizes, in place of one, moved some onsets by over 200 K, in several functionals alike. The model also assumes that H crowds only H, that bare metal atoms crowd only each other, that a co-reactant's own O, N, halogen, Si, B, Al or Zn species crowd only each other (but for O beside a halide or oxide precursor), and that all the rest crowd each other. In DFT's layers those groups do crowd each other. The assumption stands in for a real layer's defects and for reactions on top of it, so the groups' amounts can add up to more than a real face holds. One further run has a single group. Where a layer was calculated in two cells, and its lone fragment binds more strongly in the wider one than in the narrower, that gain is left out, as is any smaller repulsion."}, "checks_against_measurements": ["This model missed our pass mark against published processes (70% of each outcome right, and temperatures within 50 K, better than guessing their median and 75% in order). So did an earlier version, whose cases guided its changes. It ran at its own doses, on flat faces, and is fitted to no case, but wasn't built blind to any. Growth counted, self-limited or not, at any temperature that the paper tried, unless one foreign solid stayed favoured. The figures are rev-vdW-DF2's. Its new cases are too few for a pass. Of 6 processes that grew the metal, it grew it in 3, but all of those are just old cases with one more dose. In 6 that grew an oxide or a nitride, it grew no metal, but nothing else either. For 7 precursors, its temperatures of decomposition were a mean 219 K from the published ones (42% of the absolute temperature; +162 K with its sign), or 120 K (23%; +40 K) if their carbon can become graphite, against 85 K for guessing their median. Many of the published ones are only upper bounds, and one is disputed. On the old cases, which are no test of the changes, it grew the metal in 19 of the 24 that did (RPBE in 4, and rev-vdW-DF2 in 2 if every adsorbate crowds every other), and wrongly in 3 of the 11 that didn't. It was off by 78 K (16%; +58 K) in 18 lowest reported temperatures of growth, against 47 K for guessing, and by 267 K (50%; +255 K) in 8 of decomposition, or 126 K (24%; +37 K) with graphite, against 86 K. Temperatures outside 50 to 650 °C count as those ends, and without graphite 9 of the 15 precursors didn't decompose below 650 °C. Most of the processes that grew the metal burn the ligands of Ru, Rh or Ir, and none confirms the model's growth from a chloride, or of a silicide or an aluminide.", "The model also missed our pass mark on published processes for Co, Cu, Ni, Pt, W and four nitrides, with no silicide or aluminide among them. They were listed beforehand, but the model was then changed after runs on closely related cycles, and a few weren't calculated. In rev-vdW-DF2 it grew the metal in 13 of 15 that did (7 if every adsorbate crowds every other, and 4 in RPBE), though two of those were only a Cu precursor's own decomposition. The count stayed at 13 until more of nitrogen's steps were added, which made it 14, but that came after these results had been seen, so the gain is no test. It grew the metal in just 2 of 12 more that had been set aside as poorer tests. It grew a conducting nitride in 2 of 10 that did, and only from 450 °C. Of 28 that gave an oxide, another nitride or nothing, it wrongly grew the conductor in 11 (4 with that crowding), and nothing in 14. With O₂ or O₃ as the only co-reactant, all 12 processes of Co, Cu, Ni and W really gave oxides, but it gave the metal in 7. It was off by a mean 122 K (23% of the absolute temperature; +89 K with its sign) in 11 lowest reported temperatures of growth, most of all on the nitrides, against 79 K for guessing their median. In 11 temperatures of decomposition, many only bounds and none on Cu or Ni, it was off by 264 K (51%; +264 K), or 135 K (26%; +84 K) with graphite, against 66 K. Those figures count as 650 °C the 2 that didn't grow below that, and the 7 that didn't decompose (1 with graphite).", "Against the tabulated enthalpies of 26 whole reactions of 12 precursors (halides, carbonyls and RuO₄), for each molecule of precursor, the mean absolute error was 1.57 eV (47% of the mean size) in rev-vdW-DF2, 1.59 (47%) in r²SCAN+rVV10, 1.94 (57%) in optB88-vdW and 1.76 (52%) in RPBE. Every one was too far uphill in every method, so the methods' spread doesn't show this error. VASP repeated three of them in all but RPBE, and was a further 0.05 to 0.36 eV uphill (2% to 13% of the error). In rev-vdW-DF2, 93 differences between them of over 0.3 eV (5.1 on average) were 15% off, and 95% had the right sign. So rev-vdW-DF2 missed our pass mark (0.5 eV and 15%). For 3 that burn two precursors' ligands, the mean absolute error was 5.53 eV (8.9% of the mean size) in rev-vdW-DF2, 4.46 (7.1%) in r²SCAN+rVV10, 5.67 (9.1%) in optB88-vdW and 4.88 (7.8%) in RPBE. So rev-vdW-DF2 missed our pass mark (the same).", "Against 15 barriers of small molecules on Ru, Rh, Ir and NiAl, derived from measurements (three are those of functionals that match molecular beams, one of them RPBE), the mean absolute error was 0.41 eV (46% of the mean size) in rev-vdW-DF2, 0.50 (55%) in r²SCAN+rVV10, 0.35 (39%) in optB88-vdW and 0.16 (18%) in RPBE. On average rev-vdW-DF2 put the 7 from the gas 0.56 eV (77%) too low, the 5 splittings on the surface 0.29 eV (31%) too low and the 3 recombinations 0.28 eV (22%) too high. In rev-vdW-DF2, 29 differences between them of over 0.2 eV (0.87 on average) were 58% off, and 86% had the right sign. So rev-vdW-DF2 missed our pass mark (0.2 eV and 25%, with differences under 50% off and 85% right in sign). RPBE met it. Trends between faces are barely tested. No measured case had a halogen, a precursor or a large ligand, or was on Mo or a silicide.", "Against 9 binding energies of H, O and small molecules on Ru, Rh and Ir, derived from measurements, the mean absolute error was 0.33 eV (29% of the mean size) in rev-vdW-DF2, 0.49 (43%) in r²SCAN+rVV10, 0.33 (29%) in optB88-vdW and 0.29 (25%) in RPBE. In rev-vdW-DF2, all of them were too strong. RPBE's error is mostly that of NH₃ and two alkanes, which it binds too weakly or not at all. In rev-vdW-DF2, 7 differences between them of over 0.2 eV (0.61 on average) were 25% off, and 100% had the right sign. So rev-vdW-DF2 missed our pass mark (0.2 eV and 25%, with differences under 50% off and 85% right in sign). Trends between faces are barely tested. No measured case had a halogen, a precursor or a large ligand, or was on Mo or a compound."], "this_network": {"fragments": 88, "steps": {"with a saddle": 124, "with no saddle on their lowest proposed path": 5, "with an estimated top": 1, "dropped, since a fragment of theirs falls apart by itself": 2, "left out for want of a value": 1}, "layers": 17, "left_out": ["SiCl* + H* → HCl* + Si*"]}, "how_steps_are_given": "Each functional's list is the reaction energy and the barrier (electronic, in eV), and log10 of the rate constant per second at 200, 300 and 400 °C. All are for the bare face, and count from reactants that lie apart, so crowding changes them. A rate is the constant times each reactant's coverage, and a landing's is for one site at its dose's pressure. The bonds and the prefactor are rev-vdW-DF2's, and the prefactor goes with the electronic barrier at 300 °C. The lists of fastest steps rank only scissions, chosen transfers and desorption, and not additions or most other reverse steps, which may be faster.", "cycle": {"simulation": "rev-vdW-DF2's at 400 °C", "outcome": "etching, with solid SiO2 favoured", "route": "A closed route for one unit of film, which doesn't run at any useful rate. It's pieced together from the commonest steps in any of that simulation's cycles, with a preference for taking up a co-reactant and for ordinary by-products. On balance this route takes up no H2.", "net": {"reaction": "Ti(CH3CH(CH3)O)4(g) + 2 SiHCl3(g) → TiSi2(s) + 4 CH3C(CH3)O(g) + 6 HCl(g)", "electronic energy, and free energy at 200, 300 and 400 °C with each gas at 1 bar, in eV": {"rev-vdW-DF2": [9.99, 4.2, 3.15, 2.1], "r²SCAN+rVV10": [10.89, 5.11, 4.05, 3.0], "optB88-vdW": [10.75, 4.96, 3.91, 2.86], "RPBE": [8.67, 2.89, 1.84, 0.79]}, "agreement": "The functionals agree on the sign at 300 °C, where they differ by up to 2.21 eV, or 68% of its mean size.", "by_other_methods": {"about": "Enthalpy at 298 K, partly from measurement. The gases and the solid's free atoms are in each method, in Gaussians, with rev-vdW-DF2's vibrations. The atoms condense by their elements' measured enthalpies of sublimation (CRC Handbook, 2000), and a compound forms from its elements in rev-vdW-DF2. It has no spin–orbit coupling, whose lowering of a heavy atom would put deposition further downhill. No rate or simulation uses it. Against the tabulated enthalpies of 12 reductions of gaseous halides and oxides by H₂, the mean absolute error was 0.46 eV (20% of the mean size) in ωB97M-V, 0.55 (23%) in ωB97M(2) and 0.35 (15%) in CCSD(T). So ωB97M-V missed our pass mark (0.5 eV and 15%). On the 26 reactions by which the slabs' methods were checked, the mean absolute error was 0.72 eV (21% of the mean size) in ωB97M-V, 0.85 (25%) in ωB97M(2) and 0.32 (9.4%) in CCSD(T). On the 3 that burn ligands, the mean absolute error was 1.68 eV (2.7% of the mean size) in ωB97M-V, 1.68 (2.7%) in ωB97M(2) and 0.32 (2.1%) in CCSD(T) (on the 1 that gave a value). No scored case had Rh or Ir.", "enthalpy_at_25_°C_eV": {"ωB97M-V": 8.9, "ωB97M(2)": 9.15}}}, "doses": [{"dose": "Ti(CH3CH(CH3)O)4", "sum": "Ti(CH3CH(CH3)O)4(g) + 2 Si* → TiSi2(s) + 4 CH3C(CH3)O(g) + 2 H2(g)", "steps": [{"step": "Ti(CH3CH(CH3)O)4(g) → Ti(CH3CH(CH3)O)4*", "rev-vdW-DF2": [-3.74, 0.0, 3.7, 3.6, 3.6], "r²SCAN+rVV10": [-4.0, 0.0, 3.7, 3.6, 3.6], "optB88-vdW": [-4.01, 0.0, 3.7, 3.6, 3.6], "RPBE": [-1.05, 0.0, 3.7, 3.6, 2.7]}, {"step": "Ti(CH3CH(CH3)O)4* → Ti(CH3CH(CH3)O)3* + CH3CH(CH3)O*", "rev-vdW-DF2": [-1.42, 0.15, 11.1, 11.4, 11.6], "r²SCAN+rVV10": [-1.41, 0.21, 10.5, 10.9, 11.2], "optB88-vdW": [-1.36, 0.17, 11.0, 11.3, 11.5], "RPBE": [-1.82, 0.02, 12.5, 12.5, 12.6], "bonds_at_the_saddle": "Ti–O 2.78 Å", "log10_prefactor": 12.8}, {"step": "Ti(CH3CH(CH3)O)3* → Ti(CH3CH(CH3)O)2* + CH3CH(CH3)O*", "rev-vdW-DF2": [0.25, 1.35, -1.8, 0.7, 2.5], "r²SCAN+rVV10": [0.28, 1.45, -2.8, -0.1, 1.8], "optB88-vdW": [0.28, 1.35, -1.8, 0.7, 2.5], "RPBE": [0.24, 1.44, -2.7, -0.1, 1.8], "bonds_at_the_saddle": "Ti–O 2.70 Å", "log10_prefactor": 12.6}, {"step": "Ti(CH3CH(CH3)O)2* → Ti(CH3CH(CH3)O)(CH3C(CH3)O)* + H*", "rev-vdW-DF2": [0.41, 0.91, 4.2, 5.6, 6.6], "r²SCAN+rVV10": [0.45, 0.96, 3.7, 5.2, 6.3], "optB88-vdW": [0.43, 0.99, 3.4, 4.9, 6.0], "RPBE": [0.55, 1.11, 2.1, 3.9, 5.2], "bonds_at_the_saddle": "C–H 1.65 Å", "log10_prefactor": 13.6}, {"step": "Ti(CH3CH(CH3)O)(CH3C(CH3)O)* → Ti(CH3CH(CH3)O)* + CH3C(CH3)O*", "rev-vdW-DF2": [1.02, 1.92, -6.4, -2.8, -0.3], "r²SCAN+rVV10": [1.15, 2.02, -7.6, -3.8, -1.1], "optB88-vdW": [1.05, 1.87, -5.9, -2.4, 0.0], "RPBE": [1.08, 1.78, -5.0, -1.6, 0.7], "bonds_at_the_saddle": "Ti–O 3.25 Å", "log10_prefactor": 14.0}, {"step": "Ti(CH3CH(CH3)O)* → Ti* + CH3CH(CH3)O*", "rev-vdW-DF2": [0.6, 0.69, 5.5, 6.8, 7.8], "r²SCAN+rVV10": [0.67, 0.76, 4.9, 6.3, 7.3], "optB88-vdW": [0.58, 0.67, 5.8, 7.1, 7.9], "RPBE": [0.51, 0.57, 6.8, 7.9, 8.6], "bonds_at_the_saddle": "Ti–O 3.16 Å", "log10_prefactor": 12.9}, {"step": "CH3CH(CH3)O* → CH3C(CH3)O* + H*", "times": "3", "rev-vdW-DF2": [0.44, 1.1, 2.9, 4.7, 5.9], "r²SCAN+rVV10": [0.49, 1.12, 2.7, 4.5, 5.8], "optB88-vdW": [0.48, 1.14, 2.5, 4.3, 5.6], "RPBE": [0.81, 1.25, 1.3, 3.4, 4.8], "bonds_at_the_saddle": "C–H 1.90 Å", "log10_prefactor": 14.3}, {"step": "CH3C(CH3)O* → CH3C(CH3)O(g)", "times": "4", "rev-vdW-DF2": [2.02, 2.02, -2.3, 1.3, 3.8], "r²SCAN+rVV10": [2.11, 2.11, -3.2, 0.6, 3.2], "optB88-vdW": [2.1, 2.1, -3.1, 0.6, 3.2], "RPBE": [0.98, 0.98, 8.8, 10.5, 11.6], "log10_prefactor": 19.1}, {"step": "2 H* → H2*", "times": "2", "rev-vdW-DF2": [0.09, 0.53, 7.7, 8.7, 9.4], "r²SCAN+rVV10": [0.08, 0.51, 8.0, 8.9, 9.5], "optB88-vdW": [0.07, 0.58, 7.2, 8.2, 9.0], "RPBE": [0.02, 0.5, 8.0, 8.9, 9.6], "bonds_at_the_saddle": "H–H 1.12 Å", "log10_prefactor": 13.3}, {"step": "H2* → H2(g)", "times": "2", "rev-vdW-DF2": [0.39, 0.39, 10.4, 10.9, 11.3], "r²SCAN+rVV10": [0.43, 0.43, 9.9, 10.5, 11.0], "optB88-vdW": [0.38, 0.38, 10.4, 11.0, 11.3], "RPBE": [0.17, 0.17, 12.7, 12.8, 12.9], "log10_prefactor": 14.3}, {"step": "Ti* → Ti(s)", "reaction_energy_eV": {"rev-vdW-DF2": -0.28, "r²SCAN+rVV10": -0.21, "optB88-vdW": -0.27, "RPBE": -0.27}}, {"step": "1/2 Ti(s) + Si* → 1/2 TiSi2(s)", "times": "2", "reaction_energy_eV": {"rev-vdW-DF2": -0.21, "r²SCAN+rVV10": -0.22, "optB88-vdW": -0.13, "RPBE": -0.18}}]}, {"dose": "SiHCl3", "sum": "2 SiHCl3(g) → 2 SiCl2* + 2 HCl(g)", "steps": [{"step": "SiHCl3(g) → SiHCl3*", "times": "2", "rev-vdW-DF2": [-0.97, 0.0, 4.8, 4.8, 4.8], "r²SCAN+rVV10": [-1.0, 0.0, 4.8, 4.8, 4.8], "optB88-vdW": [-1.03, 0.0, 4.8, 4.8, 4.8], "RPBE": [-0.01, 0.0, 1.1, 1.3, 1.4]}, {"step": "SiHCl3* → SiCl3* + H*", "times": "2", "note": "In DFT further bonds parted beyond its top.", "rev-vdW-DF2": [-1.33, 0.16, 12.4, 12.5, 12.6], "r²SCAN+rVV10": [-1.21, 0.27, 11.1, 11.5, 11.8], "optB88-vdW": [-1.24, 0.17, 12.2, 12.4, 12.5], "RPBE": [-1.06, 0.18, 12.1, 12.3, 12.4], "bonds_at_the_saddle": "Si–H 1.65 Å", "log10_prefactor": 13.9}, {"step": "SiCl3* → SiCl2* + Cl*", "times": "2", "rev-vdW-DF2": [-1.16, 0.05, 12.2, 12.3, 12.4], "r²SCAN+rVV10": [-1.36, 0.1, 11.7, 11.9, 12.1], "optB88-vdW": [-1.16, 0.04, 12.3, 12.4, 12.5], "RPBE": [-1.16, 0.07, 12.0, 12.2, 12.3], "bonds_at_the_saddle": "Si–Cl 2.76 Å", "log10_prefactor": 12.8}, {"step": "Cl* + H* → HCl(g)", "times": "2", "note": "No minimum was found for HCl*, whose pieces stand for it.", "rev-vdW-DF2": [2.25, 2.25, -8.7, -4.5, -1.7], "r²SCAN+rVV10": [2.33, 2.33, -9.5, -5.2, -2.3], "optB88-vdW": [2.33, 2.33, -9.5, -5.2, -2.2], "RPBE": [1.76, 1.76, -3.4, -0.2, 2.0], "log10_prefactor": 15.3}]}, {"dose": "H2", "sum": "2 SiCl2* + 2 H2(g) → 4 HCl(g) + 2 Si*", "steps": [{"step": "SiCl2* → SiCl* + Cl*", "times": "2", "rev-vdW-DF2": [-0.21, 0.01, 12.2, 12.3, 12.3], "r²SCAN+rVV10": [-0.21, 0.02, 12.1, 12.2, 12.2], "optB88-vdW": [-0.27, 0.01, 12.3, 12.3, 12.4], "RPBE": [-0.42, 0.01, 12.3, 12.3, 12.3], "bonds_at_the_saddle": "Si–Cl 2.56 Å", "log10_prefactor": 12.4}, {"step": "H2(g) → H2*", "times": "2", "rev-vdW-DF2": [-0.39, 0.0, 5.8, 5.7, 5.7], "r²SCAN+rVV10": [-0.43, 0.0, 5.8, 5.7, 5.7], "optB88-vdW": [-0.38, 0.0, 5.8, 5.7, 5.7], "RPBE": [-0.17, 0.0, 5.8, 5.7, 5.7]}, {"step": "SiCl* → Cl* + Si*", "times": "2", "rev-vdW-DF2": [-1.02, 0.01, 12.1, 12.1, 12.1], "r²SCAN+rVV10": [-0.97, 0.02, 12.0, 12.0, 12.0], "optB88-vdW": [-1.07, 0.01, 12.1, 12.1, 12.1], "RPBE": [-0.91, 0.02, 12.0, 12.0, 12.1], "bonds_at_the_saddle": "Si–Cl 2.11 Å", "log10_prefactor": 12.2}, {"step": "H2* → 2 H*", "times": "2", "rev-vdW-DF2": [-0.09, 0.43, 8.0, 8.7, 9.1], "r²SCAN+rVV10": [-0.08, 0.42, 8.2, 8.8, 9.2], "optB88-vdW": [-0.07, 0.51, 7.2, 8.0, 8.5], "RPBE": [-0.02, 0.48, 7.6, 8.3, 8.8], "bonds_at_the_saddle": "H–H 1.12 Å", "log10_prefactor": 12.5}, {"step": "Cl* + H* → HCl(g)", "times": "4", "values": "as above"}]}]}, "competing_reactions": {"fastest_steps_of_each_reactant_and_ligand": {"Ti(CH3CH(CH3)O)4*": [{"step": "Ti(CH3CH(CH3)O)4* → Ti(CH3CH(CH3)O)3* + CH3CH(CH3)O*", "values": "as above"}, {"step": "Ti(CH3CH(CH3)O)4* → Ti(CH3CH(CH3)O)3(CH3C(CH3)O)* + H*", "rev-vdW-DF2": [0.19, 1.24, 1.1, 3.1, 4.6], "r²SCAN+rVV10": [0.24, 1.29, 0.6, 2.8, 4.2], "optB88-vdW": [0.26, 1.32, 0.3, 2.5, 4.0], "RPBE": [0.86, 1.54, -2.1, 0.5, 2.3], "bonds_at_the_saddle": "C–H 1.80 Å", "log10_prefactor": 14.1}, {"step": "Ti(CH3CH(CH3)O)4* → Ti(CH3CH(CH2)O)(CH3CH(CH3)O)3* + H*", "rev-vdW-DF2": [0.16, 1.36, -0.8, 1.5, 3.1], "r²SCAN+rVV10": [0.14, 1.42, -1.4, 1.0, 2.6], "optB88-vdW": [0.27, 1.48, -2.0, 0.4, 2.2], "RPBE": [0.59, 1.8, -5.5, -2.4, -0.2], "bonds_at_the_saddle": "C–H 1.66 Å", "log10_prefactor": 13.4}, {"step": "Ti(CH3CH(CH3)O)4* → Ti(CH3CH(CH3)O)4(g)", "rev-vdW-DF2": [3.74, 3.74, -17.5, -10.8, -6.0], "r²SCAN+rVV10": [4.0, 4.0, -20.4, -13.1, -8.0], "optB88-vdW": [4.01, 4.01, -20.4, -13.1, -8.0], "RPBE": [1.05, 1.05, 11.0, 12.8, 13.1], "log10_prefactor": 22.1}], "SiHCl3*": [{"step": "SiHCl3* → SiCl3* + H*", "values": "as above"}, {"step": "SiHCl3* → SiHCl2* + Cl*", "rev-vdW-DF2": [-2.17, 0.18, 11.0, 11.3, 11.6], "r²SCAN+rVV10": [-2.09, 0.22, 10.6, 11.0, 11.3], "optB88-vdW": [-2.15, 0.2, 10.8, 11.1, 11.4], "RPBE": [-1.89, 0.23, 10.4, 10.8, 11.1], "bonds_at_the_saddle": "Cl–Si 2.17 Å", "log10_prefactor": 12.9}, {"step": "SiHCl3* → SiHCl3(g)", "rev-vdW-DF2": [0.97, 0.97, 6.6, 8.2, 9.3], "r²SCAN+rVV10": [1.0, 1.0, 6.3, 7.9, 9.1], "optB88-vdW": [1.03, 1.03, 5.9, 7.7, 8.9], "RPBE": [0.01, 0.01, 13.0, 13.1, 13.1], "log10_prefactor": 16.7}], "H2*": [{"step": "H2* → H2(g)", "values": "as above"}, {"step": "H2* → 2 H*", "values": "as above"}], "CH3CH(CH3)O*": [{"step": "CH3CH(CH3)O* → CH3CHCH3* + O*", "rev-vdW-DF2": [-0.91, 1.04, 3.0, 4.7, 6.0], "r²SCAN+rVV10": [-1.08, 0.93, 4.1, 5.6, 6.7], "optB88-vdW": [-0.9, 1.03, 3.0, 4.8, 6.0], "RPBE": [-0.53, 1.34, -0.2, 2.1, 3.7], "bonds_at_the_saddle": "C–O 2.18 Å", "log10_prefactor": 13.9}, {"step": "CH3CH(CH3)O* → CH3C(CH3)O* + H*", "values": "as above"}, {"step": "CH3CH(CH3)O* → CH3CH(CH2)O* + H*", "rev-vdW-DF2": [0.16, 1.33, -0.4, 1.7, 3.2], "r²SCAN+rVV10": [0.14, 1.4, -1.2, 1.1, 2.7], "optB88-vdW": [0.26, 1.37, -0.8, 1.4, 2.9], "RPBE": [0.55, 1.69, -4.2, -1.4, 0.5], "bonds_at_the_saddle": "C–H 1.72 Å", "log10_prefactor": 13.4}]}, "the_precursor_alone": {"about": "One dose and purge of the precursor on the clean face at 400 °C, in rev-vdW-DF2's simulation.", "gases_given_off_less_taken_up_per_nm2": {"H2(g)": 16, "CH3C(CH3)O(g)": 4.0, "Ti(CH3CH(CH3)O)4(g)": -2.1, "CH3CHCH2(g)": 0.49, "C2H2(g)": 0.045}, "left_on_each_nm2": {"C2*": 5.7, "O*": 4.3, "Si*": 2.9}, "one_of_its_routes": "TiSi2(s) + Ti(CH3CH(CH3)O)4(g) → 2 TiSi(s) + 2 CH3C(CH3)O(g) + 8 H2(g) + 3 C2* + 2 O*", "steps": [{"step": "Ti(CH3CH(CH3)O)4(g) → Ti(CH3CH(CH3)O)4*", "values": "as above"}, {"step": "Ti(CH3CH(CH3)O)4* → Ti(CH3CH(CH3)O)3* + CH3CH(CH3)O*", "values": "as above"}, {"step": "Ti(CH3CH(CH3)O)3* → Ti(CH3CH(CH3)O)2* + CH3CH(CH3)O*", "values": "as above"}, {"step": "Ti(CH3CH(CH3)O)2* → Ti(CH3CH(CH2)O)(CH3CH(CH3)O)* + H*", "rev-vdW-DF2": [0.29, 0.83, 4.9, 6.1, 7.0], "r²SCAN+rVV10": [0.32, 0.86, 4.5, 5.9, 6.8], "optB88-vdW": [0.33, 0.9, 4.1, 5.5, 6.5], "RPBE": [0.54, 0.93, 3.8, 5.3, 6.3], "bonds_at_the_saddle": "C–H 1.63 Å", "log10_prefactor": 13.4}, {"step": "Ti(CH3CH(CH2)O)(CH3CH(CH3)O)* → Ti(CH3CH(CH3)O)* + CH3CH(CH2)O*", "rev-vdW-DF2": [0.86, 1.61, -4.2, -1.2, 0.9], "r²SCAN+rVV10": [0.93, 1.76, -5.8, -2.5, -0.2], "optB88-vdW": [0.93, 1.58, -3.9, -1.0, 1.1], "RPBE": [0.84, 1.64, -4.6, -1.5, 0.6], "bonds_at_the_saddle": "Ti–O 3.86 Å", "log10_prefactor": 12.9}, {"step": "Ti(CH3CH(CH3)O)* → Ti(CH3CH(CH2)O)* + H*", "rev-vdW-DF2": [0.36, 0.6, 7.5, 8.4, 9.0], "r²SCAN+rVV10": [0.29, 0.62, 7.3, 8.2, 8.9], "optB88-vdW": [0.35, 0.64, 7.1, 8.0, 8.7], "RPBE": [0.39, 0.68, 6.6, 7.6, 8.3], "bonds_at_the_saddle": "C–H 1.49 Å", "log10_prefactor": 13.6}, {"step": "Ti(CH3CH(CH2)O)* → Ti* + CH3CH(CH2)O*", "rev-vdW-DF2": [0.4, 0.87, 2.7, 4.3, 5.5], "r²SCAN+rVV10": [0.52, 1.06, 0.7, 2.7, 4.1], "optB88-vdW": [0.49, 0.89, 2.5, 4.2, 5.4], "RPBE": [0.67, 0.99, 1.5, 3.3, 4.6], "bonds_at_the_saddle": "Ti–O 3.06 Å", "log10_prefactor": 12.0}, {"step": "CH3CH(CH2)O* → CH3CH(CH)O* + H*", "times": "2", "rev-vdW-DF2": [0.4, 0.92, 4.6, 6.1, 7.1], "r²SCAN+rVV10": [0.45, 0.99, 3.8, 5.4, 6.6], "optB88-vdW": [0.4, 0.96, 4.2, 5.7, 6.8], "RPBE": [0.51, 1.04, 3.3, 5.0, 6.2], "bonds_at_the_saddle": "C–H 1.76 Å", "log10_prefactor": 14.1}, {"step": "CH3CH(CH3)O* → CH3C(CH3)O* + H*", "times": "2", "values": "as above"}, {"step": "CH3CH(CH)O* → CH3CHCH* + O*", "times": "2", "rev-vdW-DF2": [-1.42, 0.68, 6.3, 7.6, 8.4], "r²SCAN+rVV10": [-1.52, 0.78, 5.2, 6.6, 7.7], "optB88-vdW": [-1.42, 0.64, 6.8, 7.9, 8.8], "RPBE": [-1.13, 0.69, 6.2, 7.4, 8.3], "bonds_at_the_saddle": "C–O 2.07 Å", "log10_prefactor": 13.5}, {"step": "CH3C(CH3)O* → CH3C(CH3)O(g)", "times": "2", "values": "as above"}, {"step": "CH3CHCH* → CH2CHCH* + H*", "times": "2", "rev-vdW-DF2": [0.1, 0.32, 10.4, 10.9, 11.2], "r²SCAN+rVV10": [0.14, 0.33, 10.3, 10.8, 11.1], "optB88-vdW": [0.08, 0.34, 10.2, 10.7, 11.0], "RPBE": [0.13, 0.37, 10.0, 10.5, 10.9], "bonds_at_the_saddle": "C–H 1.67 Å", "log10_prefactor": 13.7}, {"step": "CH2CHCH* → CHCHCH* + H*", "times": "2", "rev-vdW-DF2": [0.11, 0.68, 6.5, 7.5, 8.3], "r²SCAN+rVV10": [0.13, 0.68, 6.4, 7.5, 8.2], "optB88-vdW": [0.14, 0.75, 5.7, 6.9, 7.7], "RPBE": [0.28, 0.84, 4.7, 6.1, 7.0], "bonds_at_the_saddle": "C–H 1.44 Å", "log10_prefactor": 13.5}, {"step": "CHCHCH* → C2H2* + CH*", "times": "2", "rev-vdW-DF2": [0.02, 1.26, 0.6, 2.9, 4.5], "r²SCAN+rVV10": [-0.16, 1.32, 0.0, 2.3, 4.0], "optB88-vdW": [-0.07, 1.28, 0.5, 2.7, 4.3], "RPBE": [-0.02, 1.25, 0.8, 3.0, 4.5], "bonds_at_the_saddle": "C–C 1.92 Å", "log10_prefactor": 13.9}, {"step": "2 CH* → C2H2*", "rev-vdW-DF2": [0.04, 1.18, 0.7, 2.9, 4.4], "r²SCAN+rVV10": [0.25, 1.38, -1.4, 1.1, 2.9], "optB88-vdW": [0.15, 1.29, -0.4, 2.0, 3.6], "RPBE": [-0.13, 1.12, 1.4, 3.4, 4.9], "bonds_at_the_saddle": "C–C 2.20 Å", "log10_prefactor": 13.3}, {"step": "C2H2* → CHC* + H*", "times": "3", "rev-vdW-DF2": [0.58, 1.34, 1.3, 3.4, 5.0], "r²SCAN+rVV10": [0.66, 1.48, -0.3, 2.1, 3.9], "optB88-vdW": [0.64, 1.41, 0.5, 2.8, 4.5], "RPBE": [0.77, 1.52, -0.7, 1.8, 3.6], "bonds_at_the_saddle": "C–H 1.78 Å", "log10_prefactor": 15.2}, {"step": "CHC* → C2* + H*", "times": "3", "rev-vdW-DF2": [0.15, 0.93, 4.2, 5.8, 6.9], "r²SCAN+rVV10": [0.16, 0.99, 3.6, 5.3, 6.5], "optB88-vdW": [0.17, 0.98, 3.7, 5.3, 6.5], "RPBE": [0.21, 1.0, 3.5, 5.2, 6.4], "bonds_at_the_saddle": "C–H 1.62 Å", "log10_prefactor": 14.0}, {"step": "2 H* → H2*", "times": "8", "values": "as above"}, {"step": "H2* → H2(g)", "times": "8", "values": "as above"}, {"step": "Ti* → Ti(s)", "values": "as above"}, {"step": "TiSi2(s) → TiSi(s) + Si*", "times": "2", "reaction_energy_eV": {"rev-vdW-DF2": -0.51, "r²SCAN+rVV10": -0.6, "optB88-vdW": -0.61, "RPBE": -0.53}}, {"step": "1/2 Ti(s) + Si* → 1/2 TiSi2(s)", "times": "2", "values": "as above"}]}, "by_thermodynamics": {"about": "Each reactant's most favourable overall reaction by itself or with the film, whatever its rate, among the calculated solids and this network's gases, by rev-vdW-DF2's free energy at 300 °C.", "Ti(CH3CH(CH3)O)4": {"reaction": "13/3 TiSi2(s) + Ti(CH3CH(CH3)O)4(g) → 2 SiO2(s) + 20/3 SiC(s) + 16/3 TiC(s) + 14 H2(g)", "electronic energy, and free energy at 200, 300 and 400 °C with each gas at 1 bar, in eV": {"rev-vdW-DF2": [-6.44, -15.76, -17.06, -18.38], "r²SCAN+rVV10": [-7.43, -16.75, -18.05, -19.36], "optB88-vdW": [-8.14, -17.47, -18.76, -20.08], "RPBE": [-1.7, -11.02, -12.32, -13.64]}, "agreement": "The functionals agree on the sign at 300 °C, where they differ by up to 6.44 eV, or 39% of its mean size."}, "SiHCl3": {"reaction": "3/4 TiSi2(s) + SiHCl3(g) → 5/2 Si(s) + 3/4 TiCl4(g) + 1/2 H2(g)", "electronic energy, and free energy at 200, 300 and 400 °C with each gas at 1 bar, in eV": {"rev-vdW-DF2": [-0.21, -0.34, -0.36, -0.38], "r²SCAN+rVV10": [-0.17, -0.3, -0.32, -0.34], "optB88-vdW": [-0.52, -0.65, -0.67, -0.7], "RPBE": [-0.19, -0.32, -0.34, -0.36]}, "agreement": "The functionals agree on the sign at 300 °C, where they differ by up to 0.35 eV, or 83% of its mean size."}, "H2": "none"}, "decomposition_in_the_gas": {"method": "Single points in Gaussian bases in our DFT code, on PBE0-D3(BJ) structures, for the single steps that a search with the learned potential OrbMol-v2 found likeliest. Saddles have transition-state theory's rates, and bonds that break without one a ceiling, from rejoining at every collision. The rates are for 10 Pa of the vapour in 100 Pa of N2, and are forward ones alone, so less is lost where the products rejoin. Surfaces, chains and routes of several steps aren't counted, and can be far faster. Against 5 measured rates of silanes' and aluminium alkyls' eliminations at high pressure, the rates were off by a mean factor of 18.1 in ωB97M-V, 19.8 in PBE0-D3(BJ) and 86.0 in r²SCAN-D4. As free-energy barriers, in ωB97M-V, 8 differences between them of over 0.2 eV (0.68 on average) were 29% off, and 100% had the right sign. So ωB97M-V missed our pass mark (tenfold, with differences under 50% off and 85% right in sign). No transition metal's rate was checked, nor the slowing at low pressure. These rates aren't in the simulation.", "Ti(CH3CH(CH3)O)4": {"fastest_at_400_°C": "Ti(CH3CH(CH3)O)4 → TiH(CH3CH(CH3)O)3 + CH3C(CH3)O", "log10 of the calculated channels' forward rate per second at 200, 300 and 400 °C": {"ωB97M-V": [-7.2, -3.5, -0.9], "PBE0-D3(BJ)": [-8.4, -4.5, -1.8], "r²SCAN-D4": [-7.6, -3.8, -1.2], "ωB97M(2)": [-7.8, -4.0, -1.3]}}, "SiHCl3": {"fastest_at_400_°C": "SiHCl3 → SiCl2 + HCl", "log10 of the calculated channels' forward rate per second at 200, 300 and 400 °C": {"ωB97M-V": [-18.0, -12.5, -8.6], "PBE0-D3(BJ)": [-16.2, -11.0, -7.4], "r²SCAN-D4": [-15.6, -10.5, -7.0], "ωB97M(2)": [-18.8, -13.1, -9.2], "CCSD(T)": [-18.4, -12.8, -8.9]}}, "H2": {"fastest_at_400_°C": "H2 → 2 H", "log10 of a ceiling on the calculated channels' forward rate per second at 200, 300 and 400 °C": {"ωB97M-V": [-39.8, -31.6, -25.8], "PBE0-D3(BJ)": [-38.0, -30.1, -24.5], "r²SCAN-D4": [-39.4, -31.3, -25.6], "ωB97M(2)": [-39.8, -31.6, -25.8], "CCSD(T)": [-40.2, -31.9, -26.1]}}}}, "simulated_growth": {"about": "Simulated every 25 °C. Growth is the metal's atoms a nm² in the last cycle, and counts from 0.15. It's unlimited, as in chemical vapour deposition, if it's over 30 or if a dose of the precursor by itself still deposits over a quarter as much after 200 to 1,900 s of it, on the shared steps, which lack any traps or routes that this cycle's add. That deposit may then still be changing, by tenfold or more. What one reactant deposits otherwise is named at about that share, and etching is a net loss of the metal. Such rates assume an endless supply of gas. Self-limited growth needn't be saturated, since the cycle may clear the residues that stop a reactant by itself. A window is where growth is self-limited, the metal's share of the deposit is within 9 at.% of the film's, the precursor doesn't go on depositing with its residues, and no foreign solid is named. One is named only if it's favoured at the end of every dose (in unlimited growth, of the precursor's), among the elements and the incomplete set of compounds, nearly all binary, that were calculated. The face also has to hold over one atom a nm² of each of its foreign elements, even if only in whole ligands, so a solid may be favoured within a window too. Of several, the one that gains most for each of its atoms is named, though another may be more stable. All four functionals put every checked deposition from a halide, a carbonyl or RuO4 too far uphill, by about half of its enthalpy's mean size, so a lack of growth, or etching, may be false even where they agree.", "doubt": "Any metal from the precursor by itself grows at this compound face's rates, though it would soon cover the face, so such growth may be false. The precursor's carbon has no sink in the model's main runs, so any that stays shuts the face, and limits the growth by assumption. A lack of deposition by the precursor alone, or a window's upper end, is therefore no sign that it's stable. In the other limit, if its carbon can also become graphite with no barrier, which may be too easy, the precursor alone first goes on depositing at 300 °C in rev-vdW-DF2. Only bare C atoms and chains become graphite, so any other fragments can jam the face, and delay that by over 100 K. Up to 400 °C the film is etched as TiCl4 in only some functionals (350 to 400 °C in rev-vdW-DF2; 300 to 400 °C in optB88-vdW), so that may be their error. Near or below the simulated amounts of O*, DFT's layers rebuild the face or react, so their saturation is unsure, and a real face may go on reacting.", "rev-vdW-DF2": {"°C": [100, 150, 200, 250, 300, 350, 400], "Ti in a cycle": [0, 0, 0, 0.087, -0.0074, -0.38, -1.1], "Si in a cycle": [0, 0, 0, 0.17, -0.015, -0.77, -2.3], "Ti from the precursor alone, with no sink for its carbon": [0, 0, 0, 0.013, 0, 0, 0], "Ti from the precursor alone, if its residues can form solids, and its carbon graphite, with no barrier": [0, 0, 0, 0.02, 0.19, 0.025, 12], "still_changing_in_the_last_cycle": "250 to 275 °C", "earlier_cycles_that_did_grow_where_the_last_doesn't,_if_ten_or_more": {"250 °C": 42, "275 °C": 38, "300 °C": 18}, "C left in broken ligands by its first dose": [4.1, 4.2, 0.45, 4.7, 11, 11], "at_325_°C_where_the_cycles_give_no_growth": {"left_on_each_nm2": {"O*": 16, "Si*": 6.1, "Cl*": 1.2, "SiCl2*": 0.18}}}, "r²SCAN+rVV10": {"°C": [100, 150, 200, 250, 300, 350, 400], "Ti in a cycle": [0, 0, 0, 0.017, 0.051, 0, 0], "Si in a cycle": [0, 0, 0, 0.034, 0.1, 0, 0], "Ti from the precursor alone, with no sink for its carbon": [0, 0, 0, 0, 0.016, 0, 0], "Ti from the precursor alone, if its residues can form solids, and its carbon graphite, with no barrier": [0, 0, 0, 0, 0.026, 0.14, 0.03], "still_changing_in_the_last_cycle": "150 and 275 to 325 °C", "earlier_cycles_that_did_grow_where_the_last_doesn't,_if_ten_or_more": {"300 °C": 45, "325 °C": 28, "350 °C": 15}, "C left in broken ligands by its first dose": [4.2, 4.1, 3.5, 1.5, 5.8, 7.4, 11], "at_400_°C_where_the_cycles_give_no_growth": {"left_on_each_nm2": {"O*": 16, "Si*": 13}, "most_limiting_step": "OH* + H* → H2O*, in the dose and purge of H2. Its barrier on the bare face is 1.11 eV. Made ten times faster both ways, it raises the growth a few cycles later from 0.0015 to 0.0052, the most of 39 tried that pile up no residue. Over the last 20 of 200 more cycles the mean growth is 0.0053 with that haste, and 0.0015 without."}}, "optB88-vdW": {"°C": [100, 150, 200, 250, 300, 350, 400], "Ti in a cycle": [0, 0, 0, 0.066, -0.25, -1.6, -5.0], "Si in a cycle": [-0.02, 0, 0.0068, 0.15, -0.49, -3.1], "Ti from the precursor alone, with no sink for its carbon": [0, 0, 0, 0.02, 0, 0, 0], "Ti from the precursor alone, if its residues can form solids, and its carbon graphite, with no barrier": [0, 0, 0, 0.035, 0.65, 3.4, 21], "still_changing_in_the_last_cycle": "225 to 275 °C", "where_the_film_loses_almost_only_Si,_which_can't_last": "75 to 125 °C", "earlier_cycles_that_did_grow_where_the_last_doesn't,_if_ten_or_more": {"250 °C": 50, "275 °C": 25}, "C left in broken ligands by its first dose": [4.2, 4.2, 0.44, 4.6, 9.1, 11, 12], "at_275_°C_where_the_cycles_give_no_growth": {"left_on_each_nm2": {"O*": 16, "SiCl2*": 2.4, "Si*": 1.9, "Cl*": 1.2}}}, "RPBE": {"°C": [100, 150, 200, 250, 300, 350, 400], "Ti in a cycle": [0, 0, 0.084, 0.11, 0, -0.0062, -0.011], "Si in a cycle": [0.01, 0, 0.16, 0.27, 0, -0.012, -0.022], "Ti from the precursor alone, with no sink for its carbon": [0, 0, 0.017, 0, 0, 0, 0], "the same if its residues can form solids": [0, 0, 0.017, 0.0052, 0.45, 3.7], "Ti from the precursor alone, if its residues can form solids, and its carbon graphite, with no barrier": [0, 0, 0.017, 0.46, 2.9, 13, 45], "still_changing_in_the_last_cycle": "125 and 225 to 325 °C", "earlier_cycles_that_did_grow_where_the_last_doesn't,_if_ten_or_more": {"250 °C": 86, "275 °C": 49, "300 °C": 33, "325 °C": 15}, "C left in broken ligands by its first dose": [0, 0, 0.019, 0.037, 0.13, 1.0, 1.6], "at_200_°C_where_the_cycles_give_no_growth": {"left_on_each_nm2": {"Si*": 2.8, "Ti(CH3CH(CH3)O)3*": 1.2, "O*": 0.15}, "most_limiting_step": "Ti(CH3CH(CH3)O)3* → Ti(CH3CH(CH3)O)2* + CH3CH(CH3)O*, in the dose and purge of SiHCl3. Its barrier on the bare face is 1.44 eV. Made ten times faster both ways, it raises the growth a few cycles later from 0.083 to 0.61, the most of 13 tried that pile up no residue. Over the last 20 of 200 more cycles the mean growth is 0.25 with that haste, and 0.075 without."}}, "rev-vdW-DF2, if every adsorbate crowds every other": {"50 to 75 °C": "no growth of TiSi2", "100 °C": "no growth of TiSi2, with solid TiC favoured", "125 to 225 °C": "no growth of TiSi2, with solid SiC favoured", "250 °C": "no growth of TiSi2, with solid C favoured", "275 to 325 °C": "no growth of TiSi2, with solid SiO2 favoured", "350 to 375 °C": "no growth of TiSi2, with solid Ti4O7 favoured", "400 to 500 °C": "no growth of TiSi2, with solid SiO2 favoured", "525 to 550 °C": "self-limited growth, with solid SiO2 favoured", "575 °C": "self-limited growth", "600 °C": "unlimited growth, with solid C favoured", "625 to 650 °C": "self-limited growth"}, "rev-vdW-DF2, if a metal atom can join or leave the film with one halogen, as at a kink": {"50 to 75 °C": "no growth of TiSi2, with solid TiC favoured", "100 °C": "no growth of TiSi2, with solid SiC favoured", "125 to 150 °C": "no growth of TiSi2, with solid SiO2 favoured", "175 to 225 °C": "no growth of TiSi2, with solid SiC favoured", "250 to 300 °C": "no growth of TiSi2, with solid SiO2 favoured", "325 to 400 °C": "etching, with solid SiO2 favoured", "425 to 500 °C": "etching, with solid SiO2 favoured; a dose converts or removes nearly all of the main solid within reach, so the amounts may depend on that assumed depth", "525 °C": "etching; a dose converts or removes nearly all of the main solid within reach, so the amounts may depend on that assumed depth", "550 to 650 °C": "etching, with solid C favoured; a dose converts or removes nearly all of the main solid within reach, so the amounts may depend on that assumed depth"}}, "one_simulated_cycle": {"about": "Cycle 98 of rev-vdW-DF2's simulation at 400 °C, on each nm². Only the largest amounts are given.", "doses": [{"dose": "Ti(CH3CH(CH3)O)4", "gases_given_off_less_taken_up": {"H2(g)": 0.017, "CH3C(CH3)O(g)": 0.005}, "left_after_its_purge": {"O*": 16, "Si*": 4.7, "TiCl3*": 0.64, "TiCl2*": 0.27, "Cl*": 0.054}, "change_in_solids": {"TiSi(s)": 0.048, "TiSi2(s)": -0.047}}, {"dose": "SiHCl3", "gases_given_off_less_taken_up": {"SiCl2(g)": 87, "SiHCl3(g)": -84, "HCl(g)": 71, "H2(g)": 6.8, "TiCl4(g)": 1.2}, "left_after_its_purge": {"O*": 16, "SiCl2*": 2.0, "Si*": 1.6, "Cl*": 0.78, "TiCl3*": 0.74}, "change_in_solids": {"TiSi(s)": -0.65, "TiSi2(s)": -0.21, "Ti5Si4(s)": -0.023}}, {"dose": "H2", "gases_given_off_less_taken_up": {"HCl(g)": 4.5, "H2(g)": -2.2}, "left_after_its_purge": {"O*": 16, "Si*": 4.7, "TiCl3*": 0.64, "TiCl2*": 0.27, "Cl*": 0.054}, "change_in_solids": {"TiSi2(s)": -0.89, "TiSi(s)": 0.6, "Ti5Si4(s)": 0.022}}]}, "simulated_window_up_to_400_°C": {"rev-vdW-DF2": "none", "r²SCAN+rVV10": "none", "optB88-vdW": "none", "RPBE": "none", "agreement": "No functional has one.", "rev-vdW-DF2, if every adsorbate crowds every other": "none", "rev-vdW-DF2, if the steps whose tops weren't found have no barrier": "none", "rev-vdW-DF2, if a metal atom can join or leave the film with one halogen, as at a kink": "none", "self-limited growth, without the window's other conditions": {"rev-vdW-DF2": "none", "r²SCAN+rVV10": "none", "optB88-vdW": "none", "RPBE": "225 °C"}}}